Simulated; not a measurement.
{"material": "H-MoSeTe (Te–Mo–Se from the bottom) on H-MoSeTe (Se–Mo–Te from the bottom), antiparallel", "series": ["One layer on H-MoSeTe (Se–Mo–Te from the bottom), antiparallel, on a common lattice: the upper layer changes", "H-MoSeTe (Te–Mo–Se from the bottom) on one layer, antiparallel, on a common lattice: the lower layer changes", "Bilayers of one compound, trigonal prismatic (H), with a centre of inversion: the compound changes"], "method": "Plane-wave PAW DFT in VASP, with static nuclei and a dipole correction, for a free-standing stack. It's relaxed in r²SCAN+rVV10 at 380 eV and 12×12 k-points, and again in each of rev-vdW-DF2, optB86b-vdW and LDA, on that method's own lattice. The lattice is the lone layer's. HSE06-D3(BJ) gives single points on the r²SCAN+rVV10 structures, at 350 eV and 9×9 k-points. Levels are generalised Kohn–Sham ones, on the mesh and the lines of symmetry, or for HSE06 on its mesh and at the main method's edges and valleys. Spin–orbit coupling is left out unless it's named, and starts with spin were tried in r²SCAN+rVV10. Each layer's type of structure is assumed, and it may never have been made in that form. The whole upper layer is shifted along the cell's long diagonal, and at each shift only its mean place in the plane is held. Each stacking keeps its symmetry, which in the hollows is threefold. Barriers and stresses are read from a Fourier series through those energies and slopes. Real bilayers switch by moving their walls, so the barrier gives no coercive field. The FFT grids are set by hand, so that compared runs share them, and VASP warns wherever one is under its accurate size.", "definitions": "In the eclipsed stacking the facing anions lie over each other, and the hollow ones are a third and two thirds of the cell's long diagonal from it. A stacking's letters are its planes' sites from the bottom, with capitals for the anions and a space between layers. Two layers are parallel if the sites run the same way from the first plane of each to its second. The binding energy is against the layers alone on the same lattice, per area of one interface, and a spacing is between the facing planes of atoms.", "known_errors": ["Against measurements, r²SCAN+rVV10's mean absolute error, as a share of their mean, is 16% for the steps of BN's and four dichalcogenides' parallel stacks of 2 to 6 layers (chiefly Wang et al., arXiv:2108.07659, and Cao et al., arXiv:2407.20303; 14 values, mostly too low; 18% in changes between like cases, with 13 of 16 the right way; mark met); 2.8% for a BN bilayer's steps up to 1.7 GPa (arXiv:2609.30491; 5 values, mostly too high; 13% in changes between like cases, with 10 of 10 the right way; mark met); 6% for the splittings at K between the layers of WSe₂ (2 values; 36% in changes between like cases, with 1 of 1 the right way; mark met); 7% for bilayers' shear modes (10 values, mostly too low; 29% in changes between like cases, with 4 of 4 the right way; mark met); 6% for their breathing modes (7 values, mostly too low; 48% in changes between like cases, with 5 of 5 the right way; mark met); 51% for a shear wall's width in WS₂ (Weston et al., arXiv:1911.12664, who don't define it; 1 value, too high; mark missed); 0.3% for hexagonal layers' lattice constants, against their bulk crystals' (11 values, mostly too high; 2.2% in changes between like cases, with 53 of 53 the right way; mark met); 1.6% for the distances between layers' middles, against their bulk crystals' (13 values, mostly too high; 3.4% in changes between like cases, with 67 of 67 the right way; mark met). The marks are our own, and were set beforehand.", "Barriers and binding energies weren't checked against measurements. In an early sample of these bilayers, the bridge's energy differs from the RPA's by 6% (40 cases, and 30% at worst) in r²SCAN+rVV10, and by 77% (40 cases, mostly above, and 124% at worst) in HSE06-D3(BJ). Neither the RPA nor HSE06-D3(BJ) has its own spacings, on which that energy depends steeply.", "The LDA has no long-range dispersion. Its binding energies in an early sample of bilayers differ from r²SCAN+rVV10's by 34% (144 cases, mostly below, and 50% at worst).", "In an early sample, Quantum ESPRESSO differs from VASP by 7% (47 cases, mostly below, and at worst −9.9 against +1.9 mV) in the step, and 11% (56 cases, mostly below, and 18% at worst) in the bridge's energy. Each such percentage is the sum of the differences' sizes over the sum of the values'. A later case can differ by more than the sample's worst.", "A Janus layer's own step differs between the codes through Quantum ESPRESSO's potentials, which were made for PBE. In one MoSSe layer its step is 11% under VASP's with PseudoDojo's and 5% over with SG15's, while harder potentials move VASP's by under 2%.", "Band edges and gaps weren't checked against measurements. These methods' gaps, HSE06's included, are usually under a free layer's quasiparticle gap."], "layers_from_the_bottom": [{"layer": "H-MoSeTe (Se–Mo–Te from the bottom)", "structure": "trigonal prismatic (H)", "r²SCAN+rVV10": {"own_lattice_constant_A": 3.418, "strain_percent": 0.0, "size_of_its_own_step_V": 0.788}}, {"layer": "H-MoSeTe (Te–Mo–Se from the bottom)", "structure": "trigonal prismatic (H)", "r²SCAN+rVV10": {"own_lattice_constant_A": 3.418, "strain_percent": 0.0, "size_of_its_own_step_V": 0.788}}], "symmetry": "The pair has a centre of inversion at every shift, so no stacking has a dipole, and it isn't a sliding ferroelectric.", "lattice_constant_A": {"r²SCAN+rVV10": 3.418, "rev-vdW-DF2": 3.409, "optB86b-vdW": 3.405, "LDA": 3.355}, "binding_energy_in_the_lower_hollow_meV_per_A2": {"r²SCAN+rVV10": 22.31, "LDA": 15.16}, "stackings": {"first hollow": {"sites": "AbA BaB", "spacing_A": {"r²SCAN+rVV10": 3.587, "rev-vdW-DF2": 3.457, "optB86b-vdW": 3.461, "LDA": 3.339}, "upward_force_left_on_the_upper_layer_eV_per_A_per_cell": {"HSE06-D3(BJ)": -0.206}, "shear_mode_of_rigid_layers_per_cm": {"r²SCAN+rVV10": 17.6, "optB86b-vdW": 19.6, "LDA": 22.5}, "breathing_mode_of_rigid_layers_per_cm": {"r²SCAN+rVV10": 26.4, "rev-vdW-DF2": 27.9, "optB86b-vdW": 27.6, "LDA": 29.2}, "gap_eV": {"r²SCAN+rVV10": 1.249, "rev-vdW-DF2": 1.06, "rev-vdW-DF2 with spin–orbit coupling": 1.016, "optB86b-vdW": 1.064, "LDA": 1.067, "HSE06": 1.557}, "valence_and_conduction_edges_against_the_vacuum_above_eV": {"r²SCAN+rVV10": [-5.7, -4.451], "rev-vdW-DF2": [-5.65, -4.59], "rev-vdW-DF2 with spin–orbit coupling": [-5.596, -4.58], "optB86b-vdW": [-5.599, -4.536], "LDA": [-5.68, -4.614], "HSE06": [-5.853, -4.296]}, "their_places": {"r²SCAN+rVV10": ["K, with 50% and 50% on the layers from the bottom", "0.58 of the way from Γ to K, with 50% and 50% on the layers from the bottom"], "rev-vdW-DF2 with spin–orbit coupling": ["K, with 50% and 50% on the layers from the bottom", "0.58 of the way from Γ to K, with 50% and 50% on the layers from the bottom"], "HSE06": ["K, with 50% and 50% on the layers from the bottom", "0.58 of the way from Γ to K, with 50% and 50% on the layers from the bottom"]}}, "second hollow": {"sites": "AbA CbC", "energy_over_the_first_hollow_meV_per_cell": {"r²SCAN+rVV10": 39.78, "LDA": 65.23, "HSE06-D3(BJ)": 83.47}, "spacing_A": {"r²SCAN+rVV10": 3.845, "rev-vdW-DF2": 3.739, "optB86b-vdW": 3.745, "LDA": 3.727}, "upward_force_left_on_the_upper_layer_eV_per_A_per_cell": {"HSE06-D3(BJ)": -0.166}, "shear_mode_of_rigid_layers_per_cm": {"r²SCAN+rVV10": 7.3, "optB86b-vdW": 7.4, "LDA": 5.6}, "breathing_mode_of_rigid_layers_per_cm": {"r²SCAN+rVV10": 22.8, "rev-vdW-DF2": 23.6, "optB86b-vdW": 23.5, "LDA": 21.3}, "gap_eV": {"r²SCAN+rVV10": 1.372, "rev-vdW-DF2": 1.197, "rev-vdW-DF2 with spin–orbit coupling": 1.097, "optB86b-vdW": 1.202, "LDA": 1.232, "HSE06": 1.701}, "valence_and_conduction_edges_against_the_vacuum_above_eV": {"r²SCAN+rVV10": [-5.753, -4.381], "rev-vdW-DF2": [-5.715, -4.519], "rev-vdW-DF2 with spin–orbit coupling": [-5.606, -4.509], "optB86b-vdW": [-5.665, -4.463], "LDA": [-5.764, -4.532], "HSE06": [-5.911, -4.211]}, "their_places": {"r²SCAN+rVV10": ["K, with 50% and 50% on the layers from the bottom", "K, with 50% and 50% on the layers from the bottom"], "rev-vdW-DF2 with spin–orbit coupling": ["K, with 50% and 50% on the layers from the bottom", "0.58 of the way from Γ to K, with 50% and 50% on the layers from the bottom"], "HSE06": ["K, with 50% and 50% on the layers from the bottom", "0.58 of the way from Γ to K, with 50% and 50% on the layers from the bottom"]}}, "bridge": {"sites": "midway between the hollows", "energy_over_the_first_hollow_meV_per_cell": {"r²SCAN+rVV10": 33.73, "LDA": 52.28, "HSE06-D3(BJ)": 73.58}, "spacing_A": {"r²SCAN+rVV10": 3.817, "LDA": 3.655}, "upward_force_left_on_the_upper_layer_eV_per_A_per_cell": {"HSE06-D3(BJ)": -0.172}}, "eclipsed": {"sites": "AbA AcA", "energy_over_the_first_hollow_meV_per_cell": {"r²SCAN+rVV10": 82.04, "LDA": 94.43, "HSE06-D3(BJ)": 176.07}, "spacing_A": {"r²SCAN+rVV10": 4.243, "rev-vdW-DF2": 4.14, "optB86b-vdW": 4.144, "LDA": 4.165}, "upward_force_left_on_the_upper_layer_eV_per_A_per_cell": {"HSE06-D3(BJ)": -0.137}}}, "sliding_between_the_hollows": {"methods_agree_on_the_lower_hollow": "yes", "barrier_from_the_lower_hollow_meV_per_cell": {"r²SCAN+rVV10": 40.7, "LDA": 65.5}, "barrier_from_the_lower_hollow_meV_per_A2": {"r²SCAN+rVV10": 4.022, "LDA": 6.719}, "barrier_from_the_higher_hollow_meV_per_cell": {"r²SCAN+rVV10": 0.92, "LDA": 0.27}, "largest_shear_stress_out_of_the_lower_hollow_MPa": {"r²SCAN+rVV10": 724.0, "LDA": 1203.0}}, "r²SCAN+rVV10_along_the_long_diagonal": {"shift_from_the_eclipsed_stacking_A": [0.0, 0.987, 1.974, 2.467, 2.96, 3.454, 3.947, 4.934], "energy_meV_per_cell": [82.04, 54.1, 0.0, 14.61, 33.73, 40.57, 39.78, 61.48], "spacing_A": [4.243, 3.99, 3.587, 3.684, 3.817, 3.854, 3.845, 4.042]}, "r²SCAN+rVV10_structure_in_the_first_hollow": {"cell_A": [[2.9605, -1.7092, 0.0], [2.9605, 1.7092, 0.0], [0.0, 0.0, 25.0]], "fractional_positions": {"Se": "0.0000 0.0000 0.2897; 0.3333 0.3333 0.7103", "Mo": "0.3333 0.3333 0.3540; 0.0000 0.0000 0.6460", "Te": "0.0000 0.0000 0.4283; 0.3333 0.3333 0.5717"}}, "run_times": ["r²SCAN+rVV10 relaxation in VASP, 6 runs (3 to 6 atoms): 88 to 315 s each on 8 vCPUs (AMD EPYC, Intel Xeon).", "r²SCAN+rVV10 relaxation in VASP, 6 runs (6 atoms): 304 to 481 s each on 16 vCPUs (AMD EPYC, Intel Xeon).", "r²SCAN+rVV10 single point and bands in VASP, 2 runs (6 atoms): 129 to 131 s each on 16 vCPUs (AMD EPYC, Intel Xeon).", "r²SCAN+rVV10 single points in VASP, 2 runs (6 atoms): 415 to 801 s each on 8 vCPUs (AMD EPYC).", "rev-vdW-DF2 relaxation in VASP, 10 runs (3 to 6 atoms): 34 to 333 s each on 8 vCPUs (AMD EPYC, Intel Xeon).", "rev-vdW-DF2 single point and bands in VASP, 2 runs (6 atoms): 93 to 99 s each on 8 vCPUs (AMD EPYC, Intel Xeon).", "rev-vdW-DF2 single point and bands with spin–orbit coupling in VASP, 2 runs (6 atoms): 259 to 271 s each on 16 vCPUs (AMD EPYC).", "rev-vdW-DF2 single points in VASP, 2 runs (6 atoms): 236 to 244 s each on 8 vCPUs (Intel Xeon).", "optB86b-vdW relaxation in VASP, 10 runs (3 to 6 atoms): 35 to 329 s each on 8 vCPUs (AMD EPYC, Intel Xeon).", "optB86b-vdW single point and bands in VASP, 2 runs (6 atoms): 101 to 104 s each on 8 vCPUs (AMD EPYC, Intel Xeon).", "optB86b-vdW single points in VASP, 2 runs (6 atoms): 209 to 221 s each on 8 vCPUs (AMD EPYC, Intel Xeon).", "LDA relaxation in VASP, 10 runs (3 to 6 atoms): 22 to 247 s each on 8 vCPUs (AMD EPYC, Intel Xeon).", "LDA single point and bands in VASP, 2 runs (6 atoms): 79 to 87 s each on 8 vCPUs (AMD EPYC).", "LDA single points in VASP, 2 runs (6 atoms): 169 to 178 s each on 8 vCPUs (AMD EPYC).", "HSE06-D3(BJ) single point in VASP, 4 runs (6 atoms): 481 to 936 s each on 32 vCPUs (AMD EPYC, Intel Xeon).", "r²SCAN+rVV10 single points with spin in VASP, 2 runs (6 atoms): 392 to 452 s each on 8 vCPUs (AMD EPYC).", "r²SCAN+rVV10 single points of the layers, together and alone, in VASP, 2 runs (6 atoms): 163 to 189 s each on 8 vCPUs (AMD EPYC)."]}